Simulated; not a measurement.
{"material": "amorphous NbYO₄ on GaN", "family": "amorphous insulators on GaN and silicon carbide", "design": {"channel": "GaN", "host": "Y", "guest": "Nb", "share": 0.5, "nitrogen": 0}, "what": "one cell of amorphous NbYO₄", "formula": "Nb16Y16O64", "method": "Quenched from the melt with the learned potential PET-MAD, which also gave the vibrations, and relaxed with its cell in r²SCAN (our DFT code). The gap with vibrations is from one snapshot, so its difference from the gap at rest is noisy. A gap is at Γ. It passes over one filled level for every 20 anions, and up to as many empty ones that are spread over fewer than ten atoms. The number of empty levels that are passed over is 1 in r²SCAN, 1 in HSE06, and in dielectric-dependent PBE0 1 at rest and 0 in the snapshot. So those four gaps may not all end on the same level. With no empty level passed over in each, and the same filled ones, the gaps would be 3.84, 4.91, 5.62 and 5.43 eV. Our DFT code is version 0.2.0, and VASP is version 6.6.1, in our patched build r10. PET-MAD gives forces in two ways, as the gradient of its energy and by a quicker direct prediction, which needn't agree with it. This cell was quenched with the gradient, and the glasses in the method's own check against measurements with the direct forces. The optical permittivity is from r²SCAN in VASP.", "check_against_measurements": {"summary": "Barriers for holes were compared with 18 photoemission values from three groups, mostly of simple oxides on GaN. A change of insulator within one group's values was 0.63 eV off, against 1.03 eV for predicting no change, but among the metal oxides alone it was hardly better than predicting no change. Barriers for electrons failed the same check (1.6 eV off, no better than no change), and oxynitrides, the interface's own dipole and the other properties are unchecked.", "properties": {"barrier for holes": {"bar": "missed, with an error in a change of 0.63 eV, where 0.5 was allowed and predicting no change gives 1.03", "least_change_taken_as_resolved": "0.65 eV"}}, "failed": {"barrier for electrons": "an error in a change of 1.63 eV, against a bar of 0.50 and 1.60 for predicting no change"}}, "known_limit": "Against 12 measured cases on GaN and SiC, ten of this method's conduction edges were within about 0.8 eV, as often high as low. MgO's was about 3 eV too low, and that of an oxide of Al and Ti 1.5 eV too high. So a change in the barrier for electrons between insulators was no better than predicting none.", "caveats": ["By our own rule, a cell is partly crystallised if its cations' strongest Bragg peak is over half a perfect crystal's. Glassy ones have 0.15 to 0.4 of it, and some lie between.", "The hybrid's gaps of these glasses can miss those of real films by about 2 eV either way. Silica's is 9.9 eV against a measured 8.9 (Afanas'ev and Stesmans, 2000), and MgO's barriers on GaN are 2.3 eV for holes and 0.1 for electrons, against a measured 1.2 and 2.8 (Supardan and colleagues, 2019)."], "quench_ps": 13.8, "partly_crystallised": false, "density_g_cm3": 4.831, "optical_permittivity_zz": 4.096, "gap_ev": {"r2scan": 3.943, "hse06": 5.013, "dielectric_dependent_pbe0": 5.729, "dielectric_dependent_pbe0_with_vibrations": 5.425}, "cations": {"Nb": {"anions_around": 5.5, "median_bond_angstrom": 1.955}, "Y": {"anions_around": 7.188, "median_bond_angstrom": 2.327}}, "largest_force_left_ev_angstrom": 0.06, "structure_from_learned_potential": {"lattice_angstrom": [[11.177, 0.0, 0.0], [0.0, 11.177, 0.0], [0.0, 0.0, 11.177]], "sites_fractional": [["O", 0.1833, 0.3792, 0.5199], ["O", 0.4446, 0.7924, 0.5122], ["Nb", 0.1357, 0.4354, 0.3743], ["Nb", 0.0534, 0.6566, 0.1761], ["O", 0.899, 0.3034, 0.703], ["O", 0.166, 0.807, 0.7614], ["O", 0.357, 0.588, 0.5575], ["O", 0.1639, 0.9112, 0.5495], ["Y", 0.9932, 0.1537, 0.7986], ["Nb", 0.3265, 0.0815, 0.3798], ["O", 0.8869, 0.3509, 0.1829], ["Y", 0.2866, 0.7225, 0.4168], ["O", 0.6193, 0.2515, 0.6882], ["Nb", 0.5444, 0.2802, 0.828], ["O", 0.5694, 0.5069, 0.5938], ["O", 0.3829, 0.7371, 0.2277], ["Nb", 0.9197, 0.452, 0.7908], ["O", 0.1786, 0.1307, 0.413], ["O", 0.023, 0.5825, 0.7805], ["O", 0.8702, 0.0196, 0.9031], ["Y", 0.5004, 0.8526, 0.9028], ["O", 0.4571, 0.9318, 0.7347], ["O", 0.0965, 0.7642, 0.0473], ["Y", 0.75, 0.7233, 0.0427], ["Y", 0.0671, 0.9694, 0.374], ["O", 0.9443, 0.8502, 0.4748], ["Nb", 0.8429, 0.2361, 0.3114], ["O", 0.275, 0.5142, 0.3309], ["O", 0.3379, 0.7158, 0.9602], ["O", 0.8773, 0.4217, 0.9517], ["O", 0.1195, 0.5338, 0.0778], ["O", 0.4121, 0.1847, 0.8981], ["Nb", 0.5238, 0.6485, 0.1979], ["Y", 0.2427, 0.8802, 0.1362], ["Y", 0.332, 0.3665, 0.1819], ["O", 0.4788, 0.6676, 0.7812], ["O", 0.3804, 0.2646, 0.3543], ["Nb", 0.4259, 0.0979, 0.0538], ["O", 0.1309, 0.7606, 0.283], ["O", 0.6757, 0.3339, 0.2476], ["Y", 0.7271, 0.3789, 0.5882], ["Y", 0.7948, 0.5187, 0.2894], ["Nb", 0.4342, 0.5756, 0.9343], ["Y", 0.3905, 0.3959, 0.5363], ["O", 0.2728, 0.9256, 0.3361], ["O", 0.7251, 0.9943, 0.6693], ["O", 0.8079, 0.1232, 0.1571], ["O", 0.8817, 0.7738, 0.6765], ["O", 0.4897, 0.2447, 0.1436], ["O", 0.1958, 0.1484, 0.7816], ["O", 0.3413, 0.9642, 0.9757], ["O", 0.6906, 0.545, 0.1222], ["O", 0.2492, 0.2958, 0.0164], ["O", 0.8898, 0.6602, 0.1682], ["Y", 0.1618, 0.6522, 0.896], ["Nb", 0.8224, 0.9155, 0.7694], ["O", 0.9548, 0.1312, 0.3564], ["O", 0.6531, 0.2185, 0.932], ["Y", 0.274, 0.9802, 0.7028], ["O", 0.5593, 0.564, 0.3291], ["O", 0.3762, 0.3302, 0.7278], ["O", 0.0908, 0.3492, 0.8457], ["O", 0.4309, 0.5178, 0.0995], ["O", 0.5678, 0.3136, 0.4676], ["O", 0.5112, 0.0625, 0.3259], ["O", 0.8405, 0.3625, 0.4251], ["O", 0.0568, 0.9826, 0.1657], ["O", 0.7093, 0.1416, 0.3668], ["O", 0.0078, 0.1663, 0.9975], ["O", 0.7913, 0.6311, 0.4476], ["O", 0.7858, 0.511, 0.7222], ["O", 0.6482, 0.7635, 0.6146], ["O", 0.0114, 0.5395, 0.3225], ["O", 0.3147, 0.081, 0.1766], ["O", 0.1182, 0.6757, 0.5368], ["Nb", 0.9222, 0.0324, 0.0747], ["Y", 0.0454, 0.3463, 0.0611], ["O", 0.9825, 0.9766, 0.7115], ["O", 0.7019, 0.889, 0.42], ["O", 0.5567, 0.4364, 0.8971], ["Nb", 0.79, 0.7787, 0.5106], ["O", 0.7162, 0.8312, 0.8754], ["Nb", 0.2524, 0.2982, 0.8461], ["Nb", 0.5037, 0.6571, 0.6155], ["Y", 0.7089, 0.3651, 0.053], ["Nb", 0.5602, 0.2337, 0.324], ["O", 0.1434, 0.3288, 0.2456], ["O", 0.3818, 0.0574, 0.5386], ["O", 0.5576, 0.6881, 0.0044], ["O", 0.2966, 0.4938, 0.8778], ["Nb", 0.0603, 0.7976, 0.6246], ["O", 0.8241, 0.8964, 0.1082], ["O", 0.6395, 0.7747, 0.2028], ["Y", 0.5547, 0.951, 0.5613], ["Y", 0.6773, 0.9664, 0.2357], ["O", 0.5557, 0.995, 0.0662]]}, "structure_after_r2scan": {"lattice_angstrom": [[11.27, 0.079, 0.165], [0.079, 10.878, 0.141], [0.165, 0.141, 11.032]], "sites_fractional": [["O", 0.1862, 0.3711, 0.5329], ["O", 0.4603, 0.7959, 0.4927], ["Nb", 0.1286, 0.4457, 0.3971], ["Nb", 0.0518, 0.6583, 0.166], ["O", 0.9033, 0.3181, 0.6983], ["O", 0.1599, 0.7951, 0.7437], ["O", 0.3465, 0.6076, 0.5751], ["O", 0.1732, 0.856, 0.5248], ["Y", 0.9979, 0.1614, 0.7912], ["Nb", 0.3193, 0.0884, 0.3706], ["O", 0.8873, 0.3469, 0.1844], ["Y", 0.2951, 0.7256, 0.4072], ["O", 0.6476, 0.269, 0.7096], ["Nb", 0.5361, 0.2996, 0.8237], ["O", 0.5616, 0.5179, 0.5985], ["O", 0.3857, 0.7377, 0.2181], ["Nb", 0.9185, 0.4625, 0.7872], ["O", 0.1698, 0.1113, 0.4273], ["O", 0.0246, 0.5994, 0.7559], ["O", 0.8821, 0.0134, 0.902], ["Y", 0.5118, 0.864, 0.8908], ["O", 0.4406, 0.9234, 0.7199], ["O", 0.0916, 0.769, 0.032], ["Y", 0.7406, 0.7251, 0.0449], ["Y", 0.0724, 0.9462, 0.3646], ["O", 0.9517, 0.8086, 0.4698], ["Nb", 0.8471, 0.2269, 0.3188], ["O", 0.2711, 0.514, 0.3451], ["O", 0.3248, 0.7239, 0.9659], ["O", 0.8714, 0.4288, 0.9493], ["O", 0.1278, 0.5351, 0.0748], ["O", 0.4028, 0.1971, 0.8999], ["Nb", 0.5228, 0.6361, 0.2097], ["Y", 0.2521, 0.8685, 0.1143], ["Y", 0.3225, 0.358, 0.1901], ["O", 0.4809, 0.679, 0.7908], ["O", 0.3828, 0.2697, 0.3654], ["Nb", 0.4564, 0.1151, 0.053], ["O", 0.1364, 0.7586, 0.271], ["O", 0.6889, 0.3412, 0.2768], ["Y", 0.731, 0.4006, 0.5819], ["Y", 0.8125, 0.5153, 0.2845], ["Nb", 0.4309, 0.5846, 0.9438], ["Y", 0.3915, 0.4161, 0.5219], ["O", 0.2778, 0.9332, 0.3091], ["O", 0.7164, 0.0041, 0.6735], ["O", 0.8, 0.1299, 0.1533], ["O", 0.8795, 0.7714, 0.6764], ["O", 0.5171, 0.2649, 0.1601], ["O", 0.1969, 0.1497, 0.7771], ["O", 0.3683, 0.9771, 0.9887], ["O", 0.6756, 0.5378, 0.135], ["O", 0.2376, 0.3031, 0.015], ["O", 0.8904, 0.6459, 0.1409], ["Y", 0.1623, 0.6485, 0.8867], ["Nb", 0.8264, 0.9239, 0.7606], ["O", 0.9494, 0.1016, 0.3435], ["O", 0.6083, 0.2069, 0.9534], ["Y", 0.2587, 0.9713, 0.6757], ["O", 0.505, 0.5447, 0.3485], ["O", 0.3872, 0.3343, 0.7233], ["O", 0.0924, 0.3641, 0.8409], ["O", 0.4238, 0.5146, 0.1054], ["O", 0.5655, 0.3074, 0.4892], ["O", 0.5161, 0.0608, 0.3401], ["O", 0.8656, 0.3527, 0.4321], ["O", 0.0614, 0.982, 0.152], ["O", 0.7115, 0.1354, 0.3807], ["O", 0.9992, 0.1747, 0.9931], ["O", 0.7722, 0.6026, 0.4598], ["O", 0.788, 0.5294, 0.7195], ["O", 0.6485, 0.7679, 0.6228], ["O", 0.0064, 0.5486, 0.3135], ["O", 0.3353, 0.1313, 0.1777], ["O", 0.1085, 0.6182, 0.5204], ["Nb", 0.9224, 0.0325, 0.0737], ["Y", 0.0426, 0.3508, 0.0613], ["O", 0.9763, 0.9926, 0.6922], ["O", 0.7179, 0.8823, 0.4243], ["O", 0.5593, 0.4488, 0.9008], ["Nb", 0.7872, 0.7593, 0.5173], ["O", 0.7185, 0.8379, 0.8757], ["Nb", 0.253, 0.3015, 0.8443], ["Nb", 0.4951, 0.6709, 0.6203], ["Y", 0.6984, 0.3478, 0.0704], ["Nb", 0.564, 0.236, 0.3397], ["O", 0.1355, 0.3371, 0.2648], ["O", 0.375, 0.0532, 0.5291], ["O", 0.5483, 0.699, 0.013], ["O", 0.3047, 0.4975, 0.8732], ["Nb", 0.0577, 0.7449, 0.6128], ["O", 0.8265, 0.8924, 0.1172], ["O", 0.6414, 0.7597, 0.2232], ["Y", 0.5566, 0.9615, 0.5506], ["Y", 0.6809, 0.9636, 0.2424], ["O", 0.5715, 0.9943, 0.0767]]}, "run_times": ["r²SCAN and HSE06 on the channel's crystal in our DFT code (4 atoms): 11 s on 16 vCPUs (Intel Xeon).", "melt and quench of the insulator on the channel with PET-MAD, 10 runs (279 atoms): 805 to 2,415 s each on 16 vCPUs (AMD EPYC, Intel Xeon).", "r²SCAN relaxation of the stack in our DFT code, 10 runs (369 atoms): 397 to 847 s each on 16 vCPUs (AMD EPYC, Intel Xeon).", "melt, quench and vibrations of the glass with PET-MAD, on its energy's gradient, 6 runs (96 atoms): 2,580 to 2,830 s each on 4 vCPUs (AMD EPYC).", "r²SCAN relaxation of the glass in our DFT code, 6 runs (96 atoms): 175 to 1,044 s each on 16 vCPUs (AMD EPYC, Intel Xeon).", "levels of the glass in our DFT code, once with HSE06 and twice with dielectric-dependent PBE0, 6 runs (96 atoms): 197 to 313 s each on 16 vCPUs (AMD EPYC)."]}